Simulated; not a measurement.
{"formula": "Sr2Nb5O9", "space_group": "P4/mmm", "property": "pair of antisites", "of": {"defect": "Nb and Sr on each other's sites", "charge": 0}, "method": {"name": "r²SCAN supercell, relaxed in a fixed cell", "program": "dft", "known_error": "It wasn't checked against measurement; in seven tests a larger cell changed it by up to 0.34 eV, and may change it by more where the two atoms aren't neighbours or leave their sites."}, "notes": ["An element's sites are numbered in the order in which the structure lists them."], "structure": {"cell": {"a": 4.15, "c": 12.038}, "sites": [["Sr", "2g", 0, 0, 0.1697], ["Nb", "1c", 0.5, 0.5, 0], ["Nb", "2e", 0, 0.5, 0.5], ["Nb", "2h", 0.5, 0.5, 0.3353], ["O", "1b", 0, 0, 0.5], ["O", "2f", 0, 0.5, 0], ["O", "2h", 0.5, 0.5, 0.1612], ["O", "4i", 0, 0.5, 0.3226]], "relaxed_in": "r²SCAN", "starting_structure": "a measured one from the Crystallography Open Database"}, "values": {"energy_to_exchange_two_nearby_atoms_eV": null}, "ground_state": {"method": "r²SCAN", "program": "dft", "energy_above_hull_meV_per_atom": 17, "magnetic_order": "none"}, "notes_on_the_results": {"notes": ["Its energy isn't settled. The electrons or holes that it frees crowd the bands of so small a supercell, which can make its energy far too high. In a supercell of 80 atoms that repeats every 9.3 Å, the calculation gave 5.30 eV for the exchange of Nb1–Sr (3.58 Å). A lone swap's energy in this crystal may be very different, so nothing here counts as a value. A learned potential (PET-OMat) gave DFT its first guess."]}, "run_times": {"this_property": ["The learned potential PET-OMat, relaxations of a supercell with an antisite pair (80 atoms, 3 defect positions): 1.9 min on 16 vCPUs (AMD EPYC).", "r²SCAN relaxation in a fixed cell, 4 runs (80 atoms, 18 k-points): from 91 s (7 steps) to 4.5 min (17 steps) on 16 vCPUs (AMD EPYC), summing to 12 min.", "r²SCAN single point, 7 runs (80 atoms): from 1.8 min (18 k-points, spin-polarised) to 5.6 min (160 k-points) on 16 vCPUs (AMD EPYC), summing to 22 min.", "r²SCAN single point, 2 runs (16 atoms): 16 s (90 k-points) and 3.9 min (800 k-points) on 4 vCPUs (Intel Xeon 6975P-C).", "Together these used 9.9 vCPU-hours.", "Its runs, timed or not, include those on the perfect crystal."]}}